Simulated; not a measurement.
{"material": "amorphous Hf₉₅Al₅ oxynitride with 50% N", "nominal_atomic_percent": {"Al": 1.94, "Hf": 36.82, "N": 30.62, "O": 30.62}, "how_its_cells_were_made": "The learned potential PET-MAD-S 1.6 cooled 6 melts of about 98 atoms (starting temperature 4400 to 4500 K) at 98 to 300 K/ps, with its pressure corrected to DFT's, to 45% of their starting temperature, and then to 300 K in a few ps. VASP, in r²SCAN+rVV10 without spin, then relaxed each glass's atoms and volume at 0 K. Springs kept the hot anions from pairing. So fast a quench leaves more disorder than a real glass has, and the composition may really crystallise or unmix.", "cell": "Number 4 of 6. One cell's values scatter about the glass's.", "atoms_in_the_cell": {"Al": 2, "Hf": 36, "N": 30, "O": 30}, "structure": {"method": "A learned potential's quench, last relaxed in r²SCAN+rVV10 by our DFT code.", "cubic_cell_side_angstrom": 10.806, "positions_angstrom": {"Al": [[4.19, 6.3, 3.78], [3.08, 3.5, 2.21]], "Hf": [[10.74, 4.39, 7.63], [6.35, 2.4, 1.11], [6.63, 6.38, 6.29], [1.77, 6.24, 9.81], [8.37, 5.05, 1.24], [10.07, 10.67, 8.12], [9.41, 10.04, 3.55], [7.96, 2.22, 8.74], [1.34, 9.89, 4.98], [1.99, 10.03, 9.89], [3.31, 8.64, 1.71], [2.41, 6.6, 6.3], [1.72, 3.83, 4.83], [9.72, 4.97, 4.59], [10.69, 2.7, 10.33], [2.13, 1.26, 7.49], [10.13, 7.64, 6.15], [9.71, 7.71, 9.39], [9.27, 2.22, 2.6], [7.76, 7.22, 3.42], [2.89, 3.19, 10.1], [6.93, 1.05, 5.85], [6.89, 8.07, 0.45], [1.42, 0.82, 2.21], [4.6, 9.48, 6.21], [5.17, 0.53, 8.78], [10.16, 1.77, 5.59], [7.21, 8.92, 8.11], [9.3, 10.31, 0.49], [10.71, 7.65, 2.1], [4.79, 3.49, 6.91], [6.59, 10.33, 2.79], [4.3, 7.95, 9.05], [4.15, 0.97, 4.1], [7.15, 5.41, 9.19], [5.15, 5.43, 0.8]], "N": [[0.05, 9.47, 9.72], [6.84, 4.14, 10.77], [2.9, 6.69, 8.2], [10.68, 3.25, 3.88], [9.28, 3.74, 8.97], [2.88, 8.15, 10.58], [3.45, 10.1, 8.31], [6.79, 6.35, 1.82], [1.37, 1.29, 9.39], [6.19, 4.8, 7.45], [8.43, 1.13, 4.39], [9.45, 6.08, 2.76], [1.19, 4.17, 9.37], [8.71, 1.17, 7.16], [9.23, 8.97, 7.39], [4.52, 3.39, 1.14], [5.53, 7.9, 7.16], [7.98, 0.68, 1.69], [8.5, 6.52, 5.35], [8.49, 8.7, 1.88], [5.71, 6.7, 10.02], [5.55, 10.44, 4.67], [10.49, 8.56, 4.34], [0.63, 5.57, 5.55], [3.82, 2.38, 8.4], [8.2, 9.09, 9.96], [0.25, 0.54, 3.94], [6.14, 10.47, 7.21], [1.15, 2.86, 6.54], [0.53, 0.19, 6.6]], "O": [[3.1, 0.2, 5.79], [10.55, 1.27, 1.16], [2.63, 10.6, 0.89], [1.33, 8.31, 6.34], [5.29, 1.1, 2.43], [3.59, 7.56, 4.96], [9.32, 3.73, 6.18], [3.35, 4.69, 6.01], [1.79, 7.7, 2.56], [3.1, 4.83, 3.41], [1.88, 2.73, 1.07], [0.0, 9.74, 1.85], [5.72, 9.44, 9.65], [0.19, 6.99, 0.15], [2.6, 2.27, 3.46], [7.63, 3.42, 2.47], [10.78, 6.45, 8.09], [5.2, 2.33, 5.25], [7.63, 9.15, 4.2], [3.24, 5.18, 10.65], [7.92, 6.92, 8.02], [2.74, 10.25, 3.35], [9.83, 3.64, 1.07], [9.29, 1.1, 9.8], [5.87, 6.28, 4.42], [6.27, 2.14, 7.56], [5.49, 9.11, 1.66], [6.43, 1.41, 10.12], [4.21, 6.81, 2.09], [8.49, 6.41, 10.5]]}}, "density": {"method": "The volume that VASP's r²SCAN+rVV10 gave after the learned potential's quench.", "known_error": "It was 4% from the measured density (root mean square) in 45 oxide glasses and dense films.", "g_per_cm3": 9.71}, "thermal_conductivity": {"method": "Calculated by the harmonic theory of Allen and Feldman, in r²SCAN+rVV10 without spin, by our plane-wave PAW DFT code. That relaxed the cell's atoms again at its volume, to 0.003 eV/Å, and found its force constants by perturbation theory, at 500 eV and Γ. They were interpolated to 4×4×4 wavevectors, with the long-ranged forces of the Born charges. A mode's diffusivity sums its couplings to the others by the heat flux, and we gave that sum's delta function a Gaussian's standard deviation of 1.2 meV, which is four spacings of the lower half of the modes. The modes have Bose–Einstein statistics, and the structure is frozen at every temperature. Anharmonicity, the long free paths of sound waves, any electrons' heat and a film's interfaces are left out.", "known_error": "It usually reads low, and it failed its check on films. For about 55 bulk oxide glasses at room temperature, it gave a median 0.8 of the measured value, and 0.65 to 1.1 for eight in ten. About a quarter of those were measured as diffusivities, which we multiplied by our own heat capacities. For 19 oxide and nitride films the median was 0.8 too, but that range was 0.5 to 1.6, and it predicted the changes between one laboratory's films no better than assuming none. In–Zn and In–Ga–Zn oxides read 0.45 to 0.75, and no oxide of Hf or Zr could be checked. Other temperatures are nearly unchecked, and the cold values can be much lower still, as Si₃N₄'s was at 100 K.", "at_300_k_w_per_m_k": 0.823, "along_x_y_and_z_at_300_k_w_per_m_k": [0.84, 0.79, 0.837], "by_temperature_w_per_m_k": {"100 K": 0.403, "150 K": 0.552, "200 K": 0.67, "250 K": 0.758, "300 K": 0.823, "400 K": 0.904, "500 K": 0.95, "600 K": 0.978}}, "dielectric_response": {"method": "Perturbation theory in r²SCAN+rVV10 by our DFT code, on a shifted 2×2×2 mesh, with the ions' part from the harmonic modes at Γ. One soft mode can dominate that part in a cell.", "known_error": "These weren't themselves checked against measurements. In 356 oxide cells both constants were a median 2% above those of a method in VASP, whose static constant erred by about 25% against measured oxides. That one was 1.6 to 1.8 times too high for five of nine films with much La or Zr, and only 0.4 to 0.6 of the four highest measured constants, those of Nb₂O₅, SrTa₂O₆, LaLuO₃ and a bismuth borate.", "electronic_dielectric_constant": 5.86, "static_dielectric_constant": 25.9, "mean_born_charges_e": {"Al": 3.17, "Hf": 4.81, "N": -3.3, "O": -2.68}}, "notes_on_the_results": {"remarks": ["2 of the 6 melts showed Bragg peaks at first, and ended amorphous only when cooled again, faster."]}, "run_times": ["r²SCAN+rVV10 relaxation, perturbation theory with a field and Allen–Feldman sums in our DFT code (98 atoms): 967 s on 16 vCPUs (AMD EPYC)."]}